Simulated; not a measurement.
{"film": "amorphous Ge₂As₃Se₅", "guest": "Hf", "charge": "0", "method": "Plane-wave PAW DFT in our DFT code, at Γ, in fixed periodic cells with one added atom of the guest. Many starts were proposed by a learned potential, and r²SCAN found every structure here, with a cutoff of 330 eV, coarse grids and a held total spin. Energies are single points at those structures, with a free spin and the program's search for lower electronic states, in r²SCAN, r²SCAN+rVV10 and PBEsol at 570 eV, and in HSE06 and DD-PBE0 at 510 eV. (The cutoffs are smooth, and the program's warnings quote their upper ends, 10% higher.) Another method may prefer another site, spin or path than r²SCAN's. DD-PBE0 is PBE0 with 1/ε∞ of exact exchange, here 0.14. A full shell with a wide gap was tested for a magnetic state only in r²SCAN. There is no spin–orbit coupling, and no thermal or zero-point term. A cell's highest filled and lowest empty Kohn–Sham levels are given where they lie at the guest, shifted for its images, which can put them outside the gap.", "cells": "The film is modelled by 6 periodic cells, with no surface, which were chosen from 10 for a low energy and a wide gap. First a learned NEP potential quenched them from the melt at a median rate of about 0.5 K/ps under 0.3 GPa, and the learned PET-MAD-S 1.6 annealed those. r²SCAN, in an earlier build of our DFT code, then aged each by keeping whichever of over 100 local disturbances lowered it, and r²SCAN+rVV10 relaxed it to zero stress. This record uses 2 of them.", "check_against_measurements": "This film and charge haven't been checked. In the method's main check, which it missed, singly charged ions' barriers in SiO₂ and As₂Se₃ were about a quarter too low. Six looser comparisons were from 56% too low to 31% too high, and four disputed or doubtful measurements were missed by factors of 2 to 9.", "known_errors": "Cells' barriers scatter by a median 21% of their mean. A missed chain leaves a barrier too high, and a missed site too low. Searched twice as hard from another seed, 11 barriers under 2.8 eV moved by a mean of 7% (37% at worst). Higher ones are usually too high: 11 moved by a mean of 12% (39% at worst), mostly downwards. The RPA, at r²SCAN's structures, differed from 113 full shells' barriers by a mean of 4%, and VASP's r²SCAN from 14 barriers by 1%. In cells four times as large, 9 barriers at charge +1 moved by a mean of 1.4%, and 3 other saddles weren't found again. Real films have rarer and deeper traps, and other defects, than a few small cells do.", "film_alone": {"atoms_in_a_cell": {"As": 30, "Ge": 20, "Se": 50}, "density_g_per_cm3": 4.48, "r²SCAN_permittivity_at_Γ_as_a_median_of_three_cells": {"static": 9.21, "optical": 6.99}, "gap_at_Γ_eV": {"r²SCAN": 1.32, "r²SCAN+rVV10": 1.31, "PBEsol": 1.06, "HSE06": 1.78, "DD-PBE0": 1.85}, "flaws_summed_over_these_cells": {"As with 4 bonds": 1, "Ge with 3 bonds": 2, "Ge with 2 bonds": 2, "Se with 3 bonds": 3, "Se with 1 bonds": 2}}, "definitions": "A cell's barrier is the highest top on the lowest chain of hops found that takes the guest from its lowest site to a site at least 10 Å away, and counts from the lowest site. The search, in r²SCAN, pulled the guest from the low sites in many directions, ran elastic bands between some of them, converged the saddles that mattered, and relaxed to both sides of each. The other methods were run only at the first site and r²SCAN's one or two highest tops, so they can miss their own highest. It's that atom's own barrier, with no field and no other defect. The charge is the whole cell's, and the barrier has no correction for its images. The film's strain energy is that of its atoms as they stand, with the guest taken away, over the untouched film. Its lasting change compares the last site with the first, each emptied and relaxed. Two of the film's atoms count as bonded up to 0.33 Å over their covalent radii's sum, unless both are Si, Ge, B or P and they share two or more N, O or C neighbours. A bond is listed as broken or made only if their distance also changes by over 0.5 Å, and a metal's contacts with metals, Si or Ge aren't listed.", "this_charge's_mean_energy_over_the_stablest_at_mid-gap_eV": {"r²SCAN": 0.0, "HSE06": 0.0}, "mean_barrier_eV": {"PBEsol": 3.57, "HSE06": 4.45, "DD-PBE0": 4.16}, "methods_spread_percent_of_r²SCAN's": 20, "methods_agree_on_the_cells'_order": true, "rates": {"about": "log₁₀ of the rate a second of such a move, from each method's mean barrier, with an assumed prefactor of 10¹³ a second, no field, and the film and the charge unchanged. An error of 0.2 eV is 1.5 powers of ten at 400 °C.", "100 °C": {"r²SCAN": -45.5, "r²SCAN+rVV10": -45.2, "PBEsol": -35.2, "HSE06": -47.1, "DD-PBE0": -43.2, "r²SCAN's_slowest_and_fastest_cells": [-45.9, -45.1]}, "400 °C": {"r²SCAN": -19.4, "r²SCAN+rVV10": -19.3, "PBEsol": -13.7, "HSE06": -20.3, "DD-PBE0": -18.1, "r²SCAN's_slowest_and_fastest_cells": [-19.7, -19.2]}}, "by_cell": {"cell 1": {"search": "141 pulls (41 of them drawing together atoms of the film that had lost a bond) and 5 bands met 145 sites and 4 converged saddles, in 12,137 force calls, of which the last 7,887 gained little or nothing.", "barrier_eV": {"r²SCAN+rVV10": 4.26, "PBEsol": 3.37, "HSE06": 4.47, "DD-PBE0": 4.1}, "r²SCAN": {"lowest_site": {"film's_bonds_changed": {"broken": {"As–Se": 2, "Ge–Se": 2}, "made": {"As–Ge": 1, "Ge–Se": 1}}, "neighbours_Å": "Se 2.56, Se 2.57, Se 2.65, Se 2.66, As 2.81, Se 3.10, Ge 3.14", "guest's_Bader_charge_e": 2.02, "cell's_moment_μB": 0, "film's_strain_energy_eV": 3.98, "atoms_within_3.6_Å_of_the_guest_xyz": "Se -1.77 1.84 -0.19; Se 0.90 0.34 -2.38; Se -1.49 -2.11 -0.58; Se 1.70 -1.67 1.20; As 2.23 1.57 0.67; Se -0.78 -0.27 2.99; Ge -1.03 1.72 -2.42; Ge -0.26 -2.97 1.18"}, "highest_top": {"distance_from_the_lowest_site_Å": 5.4, "film's_bonds_changed_since_then": {"broken": {"As–Se": 4, "As–As": 1, "Ge–Se": 3}, "made": {"As–Se": 7, "Ge–Se": 2}}, "neighbours_Å": "Se 2.57, Se 2.65, Se 2.65, Se 2.74, Se 2.76, Ge 2.92, Se 3.28, Se 3.32", "guest's_Bader_charge_e": 2.03, "cell's_moment_μB": 0, "film's_strain_energy_eV": 6.22, "atoms_within_3.6_Å_of_the_guest_xyz": "Se 0.00 -1.89 -1.75; Se 1.37 2.05 0.95; Se -1.18 1.49 -1.84; Se -2.56 -0.81 0.51; Se 1.87 -1.72 1.09; Ge -2.07 -0.73 -1.93; Se 2.52 0.76 -1.95; Se -0.16 -0.14 3.31"}, "hops": [{"top_eV": 3.05, "top_is": "the highest point of a pull or a band, as no saddle converged", "neighbours_at_the_top_Å": "Se 2.62, Se 2.63, As 2.64, Se 2.73, Se 2.73, Se 2.89, As 2.97", "next_site_eV": 2.29, "neighbours_there_Å": "Se 2.61, Se 2.61, Se 2.62, Se 2.62, Se 2.79, As 2.91", "guest_moves_Å": 2.4, "film's_largest_move_Å": 2.7, "lesser_sites_passed": 1}, {"neighbours_at_the_top_Å": "Se 2.57, Se 2.65, Se 2.65, Se 2.74, Se 2.76, Ge 2.92, Se 3.28, Se 3.32", "next_site_eV": 3.71, "neighbours_there_Å": "Se 2.60, Se 2.66, Se 2.68, Se 2.72, Se 2.75, Se 2.89, Ge 2.96", "guest_moves_Å": 3.9, "film's_largest_move_Å": 2.2, "lesser_sites_passed": 4}, {"top_eV": 4.04, "top_is": "the highest point of a pull or a band, as no saddle converged", "neighbours_at_the_top_Å": "Se 2.55, Se 2.69, Se 2.70, Se 2.80, Se 2.80, Se 2.84, Ge 3.23", "next_site_eV": 3.41, "neighbours_there_Å": "Se 2.57, Se 2.69, Ge 2.77, Se 2.78, Se 2.80, Se 2.88, Se 3.00", "guest_moves_Å": 0.9, "film's_largest_move_Å": 1.4, "lesser_sites_passed": 1}, {"top_eV": 4.02, "top_is": "the highest point of a pull or a band, as no saddle converged", "neighbours_at_the_top_Å": "Se 2.69, Se 2.74, As 2.75, Se 2.78, Se 2.78, Se 2.88, Ge 2.92, Se 3.38", "next_site_eV": 3.41, "neighbours_there_Å": "Se 2.66, Se 2.67, Se 2.79, Ge 2.82, Se 2.85, Se 2.88, As 2.93, Se 3.09", "guest_moves_Å": 2.3, "film's_largest_move_Å": 2.1}, {"top_eV": 4.01, "top_is": "the highest point of a pull or a band, as no saddle converged", "neighbours_at_the_top_Å": "Se 2.67, Se 2.70, Se 2.76, Se 2.77, As 2.80, Se 2.87, Ge 3.09", "next_site_eV": 3.4, "neighbours_there_Å": "Se 2.56, Se 2.56, Se 2.63, Se 2.74, Se 2.74, As 3.00", "guest_moves_Å": 0.8, "film's_largest_move_Å": 0.9}, {"top_eV": 3.85, "neighbours_at_the_top_Å": "Se 2.55, Se 2.60, Se 2.78, Se 2.78, Se 2.82, As 2.83, Se 3.47", "next_site_eV": 3.82, "neighbours_there_Å": "Se 2.56, Se 2.58, Se 2.75, Se 2.77, As 2.80, Se 2.81", "guest_moves_Å": 1.6, "film's_largest_move_Å": 0.7, "lesser_sites_passed": 1}], "film's_bonds_changed_at_the_end": {"broken": {"As–Se": 4, "As–As": 1, "Ge–Se": 3}, "made": {"As–Se": 6, "Ge–Se": 3}}, "lasting_change_in_the_film_eV": 0.49}}, "cell 2": {"search": "7 paths that a learned potential proposed, 165 pulls (46 of them drawing together atoms of the film that had lost a bond) and 9 bands met 198 sites and 31 converged saddles, in 16,746 force calls, of which the last 8,363 gained little or nothing.", "barrier_eV": {"r²SCAN+rVV10": 4.35, "PBEsol": 3.77, "HSE06": 4.43, "DD-PBE0": 4.23}, "r²SCAN": {"lowest_site": {"film's_bonds_changed": {"broken": {"As–Se": 2, "Ge–Se": 2, "Se–Se": 1}, "made": {"As–Se": 2, "Ge–Se": 1}}, "neighbours_Å": "Se 2.61, Se 2.66, Ge 2.74, Se 2.76, Se 2.81, Se 2.85, Se 2.98", "guest's_Bader_charge_e": 1.99, "cell's_moment_μB": 0, "film's_strain_energy_eV": 3.33, "atoms_within_3.6_Å_of_the_guest_xyz": "Se 1.02 2.40 -0.16; Se -0.46 0.88 2.47; Ge -2.53 -0.94 0.48; Se 1.73 -1.63 1.40; Se 1.51 -0.85 -2.21; Se -1.55 1.02 -2.17; Se -1.10 -2.70 -0.61"}, "highest_top": {"distance_from_the_lowest_site_Å": 7.5, "film's_bonds_changed_since_then": {"broken": {"As–Se": 2, "Ge–Se": 2}, "made": {"As–Se": 1, "Ge–Ge": 1, "Ge–Se": 1, "Se–Se": 1}}, "neighbours_Å": "Se 2.32, As 2.72, Se 2.80, As 2.81, Se 3.08, Se 3.31, Se 3.44", "guest's_Bader_charge_e": 1.82, "cell's_moment_μB": 0, "film's_strain_energy_eV": 5.21, "atoms_within_3.6_Å_of_the_guest_xyz": "Se -0.94 0.26 2.11; As -1.30 -2.34 -0.48; Se -1.74 2.12 -0.57; As 1.77 2.18 0.01; Se 2.45 -1.19 -1.43; Se 1.31 1.97 -2.32; Se 2.75 -0.37 2.04; Ge 3.52 0.49 -0.07"}, "hops": [{"top_eV": 0.45, "neighbours_at_the_top_Å": "Se 2.60, Se 2.62, Se 2.76, Se 2.76, Se 2.78, Se 2.83", "next_site_eV": 0.03, "neighbours_there_Å": "Se 2.58, Se 2.68, Se 2.72, Se 2.73, Se 2.75, Se 2.80, As 3.25, Se 3.48", "guest_moves_Å": 0.3, "film's_largest_move_Å": 1.6, "lesser_sites_passed": 1}, {"top_eV": 1.7, "neighbours_at_the_top_Å": "Se 2.52, Se 2.52, Se 2.53, Se 2.75, Se 3.02", "next_site_eV": 0.49, "neighbours_there_Å": "Se 2.57, Se 2.59, Se 2.61, Se 2.67, Se 2.78, Se 2.94, Ge 3.14", "guest_moves_Å": 3.9, "film's_largest_move_Å": 4.3, "lesser_sites_passed": 4}, {"top_eV": 3.99, "top_is": "the highest point of a pull or a band, as no saddle converged", "neighbours_at_the_top_Å": "Se 2.52, Se 2.71, As 2.73, Se 2.73, As 2.77, Se 2.83, As 3.09, Ge 3.23", "next_site_eV": 1.96, "neighbours_there_Å": "Se 2.52, Se 2.60, As 2.66, As 2.75, Se 2.82, Se 2.86, As 3.16", "guest_moves_Å": 2.7, "film's_largest_move_Å": 3.6, "lesser_sites_passed": 3}, {"top_eV": 2.84, "neighbours_at_the_top_Å": "Se 2.43, As 2.55, Se 2.60, Se 2.83, Se 2.90, As 3.02, As 3.32", "next_site_eV": 2.37, "neighbours_there_Å": "Se 2.35, Se 2.59, As 2.68, Se 2.81, Se 2.93, As 3.08", "guest_moves_Å": 0.5, "film's_largest_move_Å": 0.8}, {"neighbours_at_the_top_Å": "Se 2.32, As 2.72, Se 2.80, As 2.81, Se 3.08, Se 3.31, Se 3.44", "next_site_eV": 1.37, "neighbours_there_Å": "Se 2.58, Se 2.61, Se 2.63, Ge 2.84, Se 2.84, Se 2.84", "guest_moves_Å": 5.4, "film's_largest_move_Å": 2.3, "lesser_sites_passed": 2}, {"top_eV": 3.58, "top_is": "the highest point of a pull or a band, as no saddle converged", "neighbours_at_the_top_Å": "Se 2.48, Se 2.61, Se 2.66, Se 2.77, Ge 2.82, Ge 3.13, Ge 3.14, Se 3.17", "next_site_eV": 2.77, "neighbours_there_Å": "Se 2.46, Se 2.62, Se 2.62, Ge 2.79, Se 2.83, Ge 3.16, Se 3.48", "guest_moves_Å": 1.2, "film's_largest_move_Å": 2.3}], "film's_bonds_changed_at_the_end": {"broken": {"As–Se": 1, "Ge–Se": 3}, "made": {"As–Se": 1, "Ge–Se": 2, "Se–Se": 1}}, "lasting_change_in_the_film_eV": -1.74}}}, "doubts": ["Some of these results are doubtful; see the notes after them."], "notes_on_the_results": {"doubts": ["At the lowest site in cell 1, the guest binds to or undoes a flaw of the cell's own (Se with 1 bonds), which may hold some of the charge, and may be rarer in a real film.", "At the lowest site in cell 2, the guest binds to or undoes a flaw of the cell's own (Se with 1 bonds, Se with 3 bonds), which may hold some of the charge, and may be rarer in a real film."]}, "run_times": ["further relaxations at one charge, in r²SCAN at the searches' cutoff, in our DFT code, 2 runs (101 atoms): 194 to 245 s each on one H100.", "a stretch of the search for hops, in r²SCAN at the searches' cutoff, in our DFT code, 4 runs (101 atoms): 454 to 1,245 s each on one H100.", "searches for saddles and their ends with a learned potential, and not DFT, 4 runs (101 atoms): 402 to 659 s each on one shared H100.", "single points in r²SCAN, with the search for lower states, in our DFT code, 8 runs (100 to 101 atoms): 544 to 2,936 s each on 8 vCPUs (AMD EPYC 9755).", "single points in r²SCAN, then r²SCAN+rVV10, then PBEsol, with the search for lower states, in our DFT code, 4 runs (101 atoms): 573 to 764 s each on 8 vCPUs (AMD EPYC 9755).", "single points in HSE06, then DD-PBE0, with the search for lower states, in our DFT code, 4 runs (101 atoms): 48 to 51 s each on one H100.", "relaxations of the film with the guest taken out, in r²SCAN at the searches' cutoff, in our DFT code, 2 runs (100 atoms): 1,387 to 1,996 s each on 4 vCPUs (AMD EPYC 9755).", "saddles from proposed paths, in r²SCAN at the searches' cutoff, in our DFT code (101 atoms): 415 s on one H100.", "bands that could complete a lower chain, in r²SCAN at the searches' cutoff, in our DFT code (101 atoms): 70 s on one H100."]}